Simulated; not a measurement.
{"formula": "SiB6", "space_group": "R-3m", "property": "optical response and colour of a metal", "method": {"name": "r²SCAN", "program": "dft", "known_error": "In our tests on 21 metals, its reflectance near 633 nm missed the measured one by 4 percentage points in the median, but by 19 to 28 in copper, TiN and AuAl₂, and in an earlier test by 38 in VN."}, "notes": ["The spectrum is that of independent particles, without local fields or spin–orbit coupling. The free electrons' damping isn't calculated, but taken as 0.1 eV. The transitions between bands are smeared by 0.1 eV, and their lifetimes, which would smooth peaks and dips, are left out.", "A reflectance is a flat surface's at normal incidence, and the colour is that of its mirror reflection in daylight. They and ε are means over polarisations. The film is free-standing and has that mean ε, and the sunlight is AM1.5G. The sphere is far smaller than the wavelength, and a value for a range is a mean over photon energy. The dip is the lowest clear local minimum from 390 to 750 nm, and its place is only rough.", "These are the figures of the magnetic order that is given, and can change much with that order. The plasma energy and colour can be far off if the moments are false.", "The lowest plasmon is taken as the first energy at which ε₁ rises through zero with an ε₂ under 2, or under 5 if that zero is sharp.", "The remaining notes are on the crystal's structure and ground state.", "r²SCAN can give a metal moments that are too large, or that the real one lacks, and can choose the wrong order."], "caution": "The crystal's structure or ground state is in some doubt; see the notes after the results.", "structure": {"cell": {"a": 6.123, "c": 11.973}, "sites": [["Si", "6c", 0, 0, 0.1048], ["B", "18h", 0.1048, 0.8952, 0.3818], ["B", "18h", 0.1506, 0.8494, 0.5279]], "relaxed_in": "r²SCAN", "starting_structure": "a calculated one from the Open Quantum Materials Database"}, "values": {"unscreened_plasma_energy_of_free_electrons_eV": 3.12, "least_unscreened_plasma_energy_over_polarisations_eV": 1.34, "polarisation_of_plasmon_and_onset": "across c", "lowest_plasmon_eV": null, "interband_onset_eV": null, "reflectance_percent": {"450 nm": 18, "550 nm": 28, "633 nm": 29, "650 nm": 29}, "permittivity_at_633_nm": {"ε1": 2.7, "ε2": 5.4}, "dip_in_reflectance": {"wavelength_nm": 400, "reflectance_percent": 15}, "interband_ε2": {"0.5 eV": 20, "0.75 eV": 11, "1 eV": 11, "1.25 eV": 11, "1.5 eV": 7.3, "2 eV": 5.3, "3 eV": 2.3, "5 eV": 4.9}, "colour_CIELAB": {"L*": 59, "a*": 0, "b*": 17, "C*": 17}, "sunlight_absorbed_by_an_opaque_piece_percent": 63, "daylight_through_a_10_nm_film_percent": 64, "width_of_hyperbolic_range_eV": 0.3, "absorption_of_a_small_sphere_in_water_um2_per_um3": {"400 to 700 nm": 18, "700 to 1350 nm": 12}, "mean_interband_ε2_from_800_to_2500_nm": 11}, "ground_state": {"method": "r²SCAN", "program": "dft", "energy_above_hull_meV_per_atom": 72, "magnetic_order": "ferromagnetic", "kind_of_order_is_decided_in_this_method": false}, "notes_on_the_results": {"notes": ["The free electrons' plasma energy is 3.12 eV (3.7 across c and 1.3 along c). The plasmon is given for light polarised across c, where the crystal conducts best. That polarisation's ε₁ first rises through zero at 1.70 eV, but with an ε₂ of 5.5 that is too damped to count as a plasmon. That polarisation has no plasmon up to 20 eV.", "Up to 8 eV, the mean ε₂ of the transitions between bands has a local peak of 13 at 6.8 eV. For light polarised across c, the ε₂ of the transitions between bands is already over 1 at 0.3 eV, the lowest energy that is looked at, so no onset is given. But it falls under 1 higher up. Counting only energies below 5 eV, it stays there longest from 3.37 eV, and that stretch ends at 3.67 eV.", "At 633 nm, by axis, ε is 0.69 + 6.4i across c and 6.6 + 3.3i along c. Depending on the polarisation, it reflects 33% across c and 23% along c, a contrast of 10 points.", "Between 0.5 and 5 eV, a small sphere of it in water absorbs with its most prominent peak at 2.36 eV, where its cross-section for each volume is 25 μm² per μm³ and ε is 0.14 + 4.1i for the polarisation that absorbs most. The sphere's plasmon needs ε₁ near −3.5 and a small ε₂.", "From 0.52 eV to 0.82 eV the crystal is hyperbolic: ε₁ is negative for one polarisation and positive for another, and in both larger in size than ε₂. The loss matters least at 0.72 eV, where ε is −23 + 20i across c and 8.7 + 4.4i along c. Its lower end is set by the positive ε₁, and just beyond it ε is 5.7 + 5.9i along c. Its upper end is set by the negative ε₁, and just beyond it ε is −14 + 15i across c.", "The remaining notes are on the crystal's structure and ground state.", "The magnetic order is undecided, since no order with opposed spins was tried."]}, "run_times": {"this_property": ["r²SCAN single point with independent-particle optics (14 atoms, 640 k-points, 46 empty bands, spin-polarised): 96 s on 16 vCPUs (AMD EPYC)."]}}